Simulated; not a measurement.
{"formula": "La2Pd2Sb", "space_group": "P4/mbm", "property": "electric field gradients and quadrupole couplings", "method": {"name": "r²SCAN", "program": "our DFT code", "known_error": "In our tests on 74 crystals, 83 quadrupole couplings of various elements lay typically 10% from the measured ones, and within 25% four times in five, though small ones can be far off."}, "notes": ["The gradients are for atoms at rest. Vzz is the tensor's principal value of largest size. A coupling is the size of eQVzz/h, for the isotope's tabulated quadrupole moment Q (Stone, IAEA, INDC(NDS)-0833, 2021).", "Spin–orbit coupling is left out, which can move the gradients at and beside Sb. In our tests it moved some heavy elements' by next to nothing, and Bi's in Bi₂Se₃ by over half.", "The gradient at Pd is what is left of large parts that cancel. In our repeats of gradients over 0.3 × 10²¹ V/m² that passed our other checks, our DFT code's and VASP's sizes differed by over a quarter at 3 of 36 sites of Pd and 12 of 55 of Pt."], "caution": "Some of these results are doubtful; see the notes after them.", "structure": {"cell": {"a": 7.718, "c": 4.154}, "sites": [["La", "4g", 0.1824, 0.6824, 0], ["Pd", "4h", 0.3752, 0.8752, 0.5], ["Sb", "2b", 0, 0, 0.5]], "relaxed_in": "r²SCAN", "starting_structure": "a calculated one from the Alexandria database"}, "values": {"sites": {"La": {"Vzz_1e21_V_per_m2": -4.77, "asymmetry": 0.32, "isotope": "139La", "quadrupole_coupling_size_MHz": 23.8, "highest_NQR_line_MHz": 5.04}, "Pd": {"Vzz_1e21_V_per_m2": 13.2, "asymmetry": 0.22, "isotope": "105Pd", "quadrupole_coupling_size_MHz": 210, "highest_NQR_line_MHz": 62.4}, "Sb": {"Vzz_1e21_V_per_m2": -21.7, "asymmetry": 0.0, "Vzz_axis": "along c", "isotope": "121Sb", "quadrupole_coupling_size_MHz": 284, "highest_NQR_line_MHz": 85.3}}}, "ground_state": {"method": "r²SCAN", "program": "our DFT code", "energy_above_hull_meV_per_atom": 78, "magnetic_order": "none"}, "notes_on_the_results": {"notes": ["By Löwdin's projections, Sb's p orbital along the axis of Vzz holds 1.34 electrons, and the two across it 1.18 each on average. These counts move charge from anions to cations, so they compare only between sites with like neighbours, and to about 0.03 electron. In our tests an imbalance of under 0.2 electron followed the gradient poorly.", "At La and Pd, a coarser mesh of k-points may change the gradient by up to a quarter, or by 0.04 × 10²¹ V/m² where it is small."]}, "run_times": {"this_property": ["Our DFT code, r²SCAN single point with electric field gradients (10 atoms, 1,620 k-points): 21 s on 16 vCPUs (AMD EPYC).", "Our DFT code, r²SCAN single point with electric field gradients (10 atoms, 720 k-points): 39 s on 4 vCPUs (AMD EPYC).", "Our DFT code, r²SCAN single point (10 atoms, 350 k-points): 42 s on 4 vCPUs (AMD EPYC).", "Together these used 11 vCPU-minutes."]}}